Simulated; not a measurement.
{"material": "amorphous SiO₂/largely crystalline HfO₂ with an oxide layer of 50% Ho and 50% Tl", "family": "dipole layers between amorphous silica and largely crystalline hafnia", "design": {"dopant": "Ho", "codopant": "Tl", "share": 50}, "added_cations_1e14_per_cm2": {"Ho": 3.63, "Tl": 3.63}, "method": "Learned potentials made this structure. NEP89 quenched the two films, and PET-MAD relaxed them, and then, with every mass set to 25 u, melted the middle of the stack at 5000 K, held it at 3200 K for 4.5 ps, cooled it to 1400 K in 9 ps and then to 100 K, and relaxed it. r²SCAN in our DFT code at 500 eV (PAW, Γ point, dipole correction) then relaxed it for up to 12 steps, towards 0.12 eV/Å. Atoms tagged 0 stayed where the potentials put them, and those tagged 2 moved as one body. The undoped stacks' and crystalline oxides' values were calculated beforehand in our DFT code, with the same PAW files. A threshold shift is the vacuum step of a blank, which is the same stack with a layer of HfO₂, less this stack's. The learned potential is poor for open 4f shells, so it melted Y in place of Ho, and only the DFT relaxation tells the two apart. There Ho is trivalent, with its 4f electrons held in the core, so their levels are left out of the gap.", "check_against_measurements": "This method missed its check: for six elements, differences between mean shifts were 0.32 V off, where 0.25 was allowed and predicting no change gives 0.44. That supports a large change's direction, and not its size. The other quantities are unchecked. No measured shift was compared for Ho. No measured shift was compared for Tl.", "limits": "There is no silicon channel, gate metal or fixed charge, and the layer was put at the interface by hand. The potentials have no explicit long-range electrostatics. PET-MAD's energies favour large dipoles more than r²SCAN's do, so it probably exaggerates differences between layers. The slab's free faces can set its gap. The melt's height is fixed by an assumed volume for each oxide, which the added thickness mostly repeats.", "note": "This is one small glass. Its step scatters from glass to glass by 0.6 to 1.2 V, depending on the layer, so only the mean of many is a prediction. A state's shares are as our DFT code divides it among the atoms, and another division would give other shares.", "caution": "Some of these results are doubtful; see the notes after them.", "zero_of_the_shifts": "The blank only adds HfO₂ to HfO₂, which should shift nothing, yet its vacuum step lies 0.26 ± 0.05 V from that of the stack with no layer, for an unknown cause. So the zero of these shifts is unsure by about that much, and those from the blank were mostly more negative than the measured ones.", "threshold_shift_of_all_cells_V": {"mean": -0.807, "standard_error": 0.076, "cells": 126, "mean_from_the_stack_with_no_layer": -0.536}, "r2SCAN": {"vacuum_step_hafnia_less_silica_eV": 0.063, "slab_gap_eV": 3.642, "highest_filled_state_shares": {"Si": 0.0, "O": 0.76, "Hf": 0.01, "Tl": 0.18, "Ho": 0.04}, "lowest_empty_state_shares": {"Si": 0.1, "O": 0.44, "Hf": 0.0, "Tl": 0.46, "Ho": 0.01}, "threshold_shift_V": -1.571, "largest_force_left_eV_per_angstrom": 0.078, "dopants": {"Ho": {"effective_coordination_number": 5.24, "oxygen_bond_angstrom": 2.206, "share_of_its_oxygens_on_Si": 0.41, "share_of_its_oxygens_on_Hf": 0.59}, "Tl": {"effective_coordination_number": 5.44, "oxygen_bond_angstrom": 2.836, "share_of_its_oxygens_on_Si": 0.55, "share_of_its_oxygens_on_Hf": 0.5}}, "Si_O_Si_bridges": 43, "oxygens_on_one_Si": 10, "O_O_bonds": 0}, "structure_from_the_learned_potentials": {"cell_angstrom": [10.5, 10.5, 29.0], "elements": "Si O O O O O O Si O Si O O Si O Si Si O O O O O O O Si O Si Si Si O Si O O Si O Si O O O Si Si O O O O O O Si Si O O O O O O Si Si O O O O O Si Si O O O O Si O Si O Si O Hf Hf O Hf Hf Hf O O Hf Hf O O Hf Hf O Hf O O O O O O O Hf O Hf Hf O O O Hf O O O O O O Hf O O Hf O O O Hf O O O Hf O O O Hf O Hf O O O O O O O Hf Hf O Hf Hf O O O O O Tl Tl O O O Ho O O O Tl O Ho Tl Ho Ho", "tags": "0001010101010001011001101010100111000001011010011110001100101100101111101222212122212212112121222111122122112211111112222221122111212121122121111111111111111111", "positions_angstrom": [[4.192, 7.309, 6.231], [10.113, 2.678, 6.907], [5.676, 0.878, 5.109], [3.996, 2.615, 13.283], [7.445, 2.252, 6.614], [3.668, 5.289, 12.147], [2.158, 2.069, 6.385], [4.895, 8.667, 12.09], [2.629, 6.923, 6.003], [9.844, 0.128, 12.398], [1.363, 6.406, 8.331], [9.494, 3.684, 11.618], [7.486, 5.762, 8.565], [6.693, 7.176, 8.452], [5.198, 10.013, 5.928], [8.484, 0.305, 9.735], [8.448, 8.192, 6.364], [7.684, 5.044, 10.003], [9.558, 7.074, 18.066], [10.499, 6.681, 5.964], [5.989, 3.708, 5.241], [5.725, 4.037, 11.69], [1.77, 5.852, 10.779], [3.377, 1.341, 7.181], [1.347, 3.981, 12.678], [1.363, 6.176, 6.703], [2.04, 10.325, 16.546], [5.959, 2.256, 5.991], [3.294, 8.758, 12.307], [1.162, 3.162, 7.067], [6.44, 9.789, 6.949], [4.417, 8.263, 16.268], [0.617, 5.856, 9.664], [9.755, 0.091, 10.742], [8.837, 1.728, 7.211], [5.156, 6.067, 5.871], [8.263, 9.516, 8.767], [6.666, 4.734, 7.611], [5.213, 7.354, 9.069], [9.193, 4.844, 10.524], [4.788, 8.552, 5.324], [7.177, 0.599, 10.595], [4.834, 5.818, 9.727], [4.737, 2.256, 7.091], [6.618, 1.944, 12.835], [1.644, 3.34, 8.622], [6.424, 5.077, 6.017], [6.884, 0.528, 12.181], [8.278, 10.452, 12.874], [3.696, 3.37, 10.17], [9.837, 6.39, 10.634], [8.926, 6.031, 7.882], [8.643, 1.626, 8.819], [3.774, 10.405, 6.597], [5.499, 3.127, 13.055], [4.484, 4.669, 10.86], [4.245, 7.67, 7.828], [7.83, 5.786, 5.516], [5.126, 8.267, 10.438], [1.404, 4.589, 6.38], [1.702, 6.494, 13.492], [2.071, 5.459, 12.353], [8.938, 6.659, 6.371], [8.978, 0.225, 6.599], [0.334, 9.529, 12.97], [2.813, 1.052, 8.678], [10.288, 4.471, 9.374], [2.474, 2.445, 9.644], [1.388, 2.133, 10.82], [0.414, 2.876, 11.925], [5.562, 10.14, 12.265], [8.029, 9.513, 7.157], [6.135, 0.293, 15.231], [9.552, 1.495, 23.465], [4.304, 9.328, 22.364], [0.806, 7.889, 23.888], [6.053, 1.493, 23.465], [2.55, 0.412, 19.827], [9.552, 6.744, 23.464], [4.254, 9.558, 20.168], [2.554, 8.212, 22.071], [7.802, 9.331, 22.367], [2.554, 6.741, 23.461], [4.333, 4.412, 20.284], [0.8, 5.449, 23.83], [0.803, 4.078, 22.362], [9.562, 5.639, 19.739], [7.798, 5.451, 23.837], [4.344, 8.284, 18.394], [0.864, 9.508, 20.15], [7.804, 2.643, 23.891], [7.841, 6.858, 19.912], [6.054, 2.964, 22.076], [0.722, 6.856, 19.966], [7.804, 7.892, 23.891], [4.302, 7.89, 23.89], [7.802, 4.081, 22.365], [4.161, 1.558, 19.797], [7.757, 8.267, 18.362], [6.062, 0.474, 19.653], [7.779, 9.609, 20.194], [2.553, 2.961, 22.07], [4.301, 2.64, 23.889], [5.958, 8.83, 15.24], [7.798, 0.202, 23.84], [9.541, 0.242, 21.88], [6.051, 9.638, 18.239], [1.14, 3.747, 15.749], [0.806, 2.64, 23.889], [2.549, 0.237, 21.879], [2.502, 5.769, 19.765], [6.032, 7.132, 18.199], [5.573, 7.92, 13.385], [6.108, 2.142, 15.859], [4.172, 2.674, 16.267], [2.851, 10.029, 17.968], [0.82, 1.491, 19.44], [0.804, 9.328, 22.363], [9.552, 8.216, 22.076], [6.048, 0.241, 21.879], [0.8, 0.199, 23.832], [4.303, 4.079, 22.362], [2.55, 5.487, 21.878], [6.07, 1.84, 18.03], [9.511, 9.674, 18.224], [6.053, 6.741, 23.464], [6.047, 5.49, 21.878], [6.045, 5.788, 19.78], [1.353, 1.274, 16.736], [9.45, 4.277, 18.17], [4.304, 0.198, 23.835], [8.045, 1.607, 19.587], [6.054, 8.214, 22.076], [7.943, 2.687, 16.456], [9.541, 5.491, 21.878], [7.705, 3.229, 18.393], [9.606, 0.368, 19.809], [9.553, 2.965, 22.076], [2.553, 1.492, 23.462], [0.65, 8.218, 18.427], [4.303, 5.448, 23.834], [2.482, 7.341, 18.243], [7.788, 4.329, 20.236], [0.771, 4.362, 20.225], [4.281, 6.875, 19.929], [9.164, 0.109, 15.781], [9.728, 5.048, 15.213], [7.556, 8.377, 16.267], [1.094, 8.986, 16.377], [6.04, 3.709, 14.483], [0.851, 3.237, 17.855], [10.443, 1.625, 12.858], [2.567, 4.496, 18.215], [6.129, 4.482, 18.192], [4.233, 5.463, 15.432], [2.771, 10.467, 15.094], [2.501, 2.32, 14.882], [1.876, 9.115, 10.306], [4.333, 3.236, 18.432], [1.945, 8.608, 14.062]]}, "structure_after_r2SCAN": {"cell_angstrom": [10.5, 10.5, 29.0], "elements": "Si O O O O O O Si O Si O O Si O Si Si O O O O O O O Si O Si Si Si O Si O O Si O Si O O O Si Si O O O O O O Si Si O O O O O O Si Si O O O O O Si Si O O O O Si O Si O Si O Hf Hf O Hf Hf Hf O O Hf Hf O O Hf Hf O Hf O O O O O O O Hf O Hf Hf O O O Hf O O O O O O Hf O O Hf O O O Hf O O O Hf O O O Hf O Hf O O O O O O O Hf Hf O Hf Hf O O O O O Tl Tl O O O Ho O O O Tl O Ho Tl Ho Ho", "tags": "0001010101010001011001101010100111000001011010011110001100101100101111101222212122212212112121222111122122112211111112222221122111212121122121111111111111111111", "positions_angstrom": [[4.192, 7.309, 6.231], [10.113, 2.678, 6.907], [5.676, 0.878, 5.109], [4.021, 2.424, 13.001], [7.445, 2.252, 6.614], [3.73, 5.156, 12.113], [2.158, 2.069, 6.385], [4.907, 8.64, 11.977], [2.629, 6.923, 6.003], [9.831, 0.01, 12.309], [1.363, 6.406, 8.331], [9.533, 3.599, 11.554], [7.486, 5.762, 8.565], [6.693, 7.176, 8.452], [5.198, 10.013, 5.928], [8.453, 0.313, 9.729], [8.448, 8.192, 6.364], [7.71, 5.078, 10.014], [9.677, 6.678, 17.68], [10.499, 6.681, 5.964], [5.989, 3.708, 5.241], [5.795, 3.916, 11.546], [1.851, 5.502, 10.658], [3.377, 1.341, 7.181], [1.415, 3.782, 12.633], [1.363, 6.176, 6.703], [2.133, 10.027, 16.23], [5.959, 2.256, 5.991], [3.306, 8.621, 12.163], [1.162, 3.162, 7.067], [6.44, 9.789, 6.949], [4.462, 7.91, 15.935], [0.658, 5.711, 9.621], [9.753, 0.06, 10.666], [8.837, 1.728, 7.211], [5.156, 6.067, 5.871], [8.263, 9.516, 8.767], [6.666, 4.734, 7.611], [5.213, 7.354, 9.069], [9.216, 4.794, 10.501], [4.788, 8.552, 5.324], [7.169, 0.655, 10.607], [4.851, 5.816, 9.719], [4.737, 2.256, 7.091], [6.644, 1.85, 12.949], [1.644, 3.34, 8.622], [6.424, 5.077, 6.017], [6.86, 0.453, 12.188], [8.268, 10.308, 12.773], [3.735, 3.329, 10.078], [9.962, 6.285, 10.655], [8.926, 6.031, 7.882], [8.643, 1.626, 8.819], [3.774, 10.405, 6.597], [5.482, 3.071, 12.93], [4.532, 4.601, 10.792], [4.245, 7.67, 7.828], [7.83, 5.786, 5.516], [5.147, 8.335, 10.335], [1.404, 4.589, 6.38], [1.663, 6.314, 13.324], [2.12, 5.243, 12.265], [8.938, 6.659, 6.371], [8.978, 0.225, 6.599], [0.335, 9.38, 12.779], [2.813, 1.052, 8.678], [10.218, 4.411, 9.267], [2.483, 2.423, 9.626], [1.386, 2.036, 10.759], [0.418, 2.749, 11.884], [5.485, 10.146, 12.165], [8.029, 9.513, 7.157], [6.262, -0.034, 14.924], [9.669, 1.096, 23.053], [4.422, 8.929, 21.952], [0.923, 7.49, 23.477], [6.17, 1.094, 23.054], [2.672, 0.064, 19.452], [9.669, 6.345, 23.052], [4.384, 9.189, 19.765], [2.671, 7.813, 21.66], [7.919, 8.932, 21.956], [2.671, 6.342, 23.049], [4.447, 4.033, 19.879], [0.917, 5.05, 23.419], [0.92, 3.679, 21.951], [9.672, 5.255, 19.339], [7.915, 5.052, 23.426], [4.448, 7.917, 18.036], [0.995, 9.129, 19.748], [7.921, 2.244, 23.48], [7.96, 6.462, 19.53], [6.171, 2.565, 21.664], [0.833, 6.476, 19.589], [7.922, 7.493, 23.48], [4.42, 7.49, 23.478], [7.919, 3.682, 21.954], [4.294, 1.185, 19.4], [7.885, 7.876, 18.001], [6.184, 0.087, 19.231], [7.876, 9.227, 19.778], [2.67, 2.562, 21.659], [4.418, 2.241, 23.478], [6.067, 8.522, 15.031], [7.916, -0.197, 23.428], [9.658, -0.157, 21.469], [6.154, 9.276, 17.797], [1.258, 3.448, 15.491], [0.923, 2.241, 23.477], [2.666, -0.162, 21.467], [2.624, 5.395, 19.379], [6.142, 6.772, 17.834], [5.701, 7.821, 13.119], [6.175, 1.869, 15.438], [4.213, 2.221, 15.948], [2.973, 9.68, 17.605], [0.94, 1.13, 19.105], [0.921, 8.929, 21.952], [9.669, 7.817, 21.664], [6.166, -0.158, 21.468], [0.917, -0.2, 23.421], [4.42, 3.68, 21.951], [2.667, 5.088, 21.467], [6.199, 1.481, 17.613], [9.637, 9.274, 17.864], [6.171, 6.342, 23.053], [6.164, 5.091, 21.466], [6.148, 5.402, 19.383], [1.416, 0.949, 16.447], [9.564, 3.893, 17.76], [4.421, -0.201, 23.424], [8.188, 1.212, 19.131], [6.171, 7.815, 21.665], [8.02, 2.406, 16.012], [9.658, 5.092, 21.467], [7.806, 2.859, 17.984], [9.741, -0.003, 19.423], [9.67, 2.566, 21.664], [2.67, 1.093, 23.051], [0.76, 7.832, 18.06], [4.42, 5.048, 23.422], [2.589, 6.945, 17.841], [7.905, 3.93, 19.819], [0.894, 3.97, 19.786], [4.383, 6.503, 19.553], [9.205, -0.202, 15.544], [9.641, 4.565, 15.025], [7.726, 8.028, 15.925], [1.196, 8.68, 16.037], [5.912, 3.676, 14.358], [0.976, 2.888, 17.566], [10.43, 1.492, 12.792], [2.719, 4.127, 17.824], [6.225, 4.102, 17.801], [3.688, 5.239, 15.443], [2.844, 10.201, 14.777], [2.569, 2.011, 14.599], [1.86, 9.12, 10.211], [4.465, 2.847, 18.05], [1.912, 8.391, 13.832]]}, "notes_on_the_results": {"known_limit": "Where our DFT code holds a lanthanide's 4f shell in the core, it uses pslibrary's PAW files with an added f projector. That projector was set by agreement with VASP, so a repeat in VASP isn't wholly independent. "}, "run_times": ["melt and quench of 2 cells with the learned potential PET-MAD, 64 runs (160 atoms): 2,707 to 10,926 s each on 4 vCPUs (AMD EPYC, Intel Xeon).", "r²SCAN relaxation in our DFT code, 126 runs (160 atoms): 123 to 1,698 s each on 16 vCPUs (AMD EPYC, Intel Xeon).", "HSE06 single point in our DFT code, 4 runs (160 atoms): 469 to 783 s each on 16 vCPUs (AMD EPYC, Intel Xeon)."]}